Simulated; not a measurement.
{"formula": "SbHCl6", "space_group": "P-1", "property": "effective masses", "method": {"name": "r²SCAN+rVV10 without spin–orbit coupling or phonons, as the bare bands' conductivity masses, averaged over each edge's carriers at 300 K", "program": "The DFT code and BoltzTraP2 26.3.1"}, "notes": ["A carrier's mass is the harmonic mean over directions.", "The distance to the next band is the least at one k-point, among the states within 0.1 eV of the edge.", "Coordinates of k are in the reciprocal axes of the conventional cell.", "The remaining notes are on the crystal's structure and ground state.", "The gap of a halide in r²SCAN+rVV10 is typically 25 to 35% too narrow, by our tests."], "caution": "Some of these results are doubtful; see the notes after them.", "values": {"electron_mass_mₑ": 3.9, "electron_masses_by_direction_mₑ": {"at 12° from [10−1]": 2.2, "at 13° from [1−11]": 5.4, "at 27° from [011]": 7.0}, "electron_density_of_states_mass_mₑ": 4.4, "effective_density_of_conduction_states_at_300_K_per_cm3": 2.3e+20, "conduction_bottom_at": "Γ", "distance_to_the_next_conduction_band_eV": 2.8, "hole_mass_mₑ": 7.3, "hole_masses_by_direction_mₑ": {"normal to the ac plane": 3.4, "at 7° from [10−1]": 10, "at 17° from a": 46}, "hole_density_of_states_mass_mₑ": 14, "effective_density_of_valence_states_at_300_K_per_cm3": 1.3e+21, "valence_top_at": "near k = (0.7, 0.36, 0.35)", "distance_to_the_next_valence_band_eV": 0.17}, "structure": {"cell": {"a": 6.254, "b": 6.242, "c": 6.979, "alpha": 86.75, "beta": 59.88, "gamma": 59.07}, "sites": [["Sb", "1a", 0, 0, 0], ["H", "1d", 0.5, 0, 0], ["Cl", "2i", 0.1451, 0.2373, 0.754], ["Cl", "2i", 0.195, 0.0667, 0.2149], ["Cl", "2i", 0.471, 0.6168, 0.7485]], "relaxed_in": "r²SCAN+rVV10", "starting_structure": "a calculated one from the Alexandria database"}, "ground_state": {"method": "r²SCAN+rVV10", "program": "dft", "energy_above_hull_meV_per_atom": 19, "magnetic_order": "none"}, "notes_on_the_results": {"on_the_method": {"known_error": "We have no test on bands as narrow as its electrons' and holes', whose masses depend strongly on the functional, and whose real carriers often hop as small polarons."}}, "run_times": {"this_property": ["r²SCAN+rVV10 single point with band energies, 4 runs (8 atoms, 48 k-points): from 7 s (bands at 311 k-points) to 12 s (bands at 320 k-points) on 16 vCPUs, summing to 36 s.", "r²SCAN+rVV10 single point with band energies, 2 runs (8 atoms, 48 k-points): 8 s (bands at 1 k-point) and 9 s (bands at 55 k-points) on 4 vCPUs (Intel Xeon).", "BoltzTraP2, band interpolation and Boltzmann transport (8 atoms, 5 bands, 474 irreducible k-points): 11 s on 4 vCPUs (AMD EPYC).", "Together these used 11 vCPU-minutes."]}}